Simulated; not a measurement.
{"formula": "MgPtNpO6", "space_group": "P-31c", "property": "effective masses", "method": {"name": "r²SCAN without spin–orbit coupling or phonons, as the bare bands' conductivity masses, averaged over each edge's carriers at 300 K", "program": "The DFT code and BoltzTraP2 26.3.1"}, "notes": ["A carrier's mass is the harmonic mean over directions.", "The distance to the next band is the least at one k-point, among the states within 0.1 eV of the edge.", "A density-of-states mass is that of one band with both spins which would hold as many carriers.", "The moments are held in their order, which a real crystal may have lost at 300 K. Another order, even of nearly the same energy, can halve or double a heavy mass.", "Values are capped at 50 mₑ. A heavier mass is only rough, and the interpolation's noise can make it far too light.", "In reality an actinide's 5f bands are much changed by spin–orbit coupling and by correlation, which are left out, so the figures for any edge that is made of them are only a rough guide.", "Coordinates of k are in the reciprocal axes of the conventional cell.", "The remaining notes are on the crystal's structure and ground state.", "A partly filled 5f shell has several states in r²SCAN, and a calculation can end in one that is up to 0.1 eV per atom above the lowest, with another gap and another ranking of the magnetic orders.", "The ground state's moments on neptunium are the spins alone, without the orbital moments that spin–orbit coupling brings. The real moments on neptunium, and their order, may be quite different, or they may vanish.", "r²SCAN puts the filled 5f levels of neptunium too high and the empty ones too low, so the real gap may be much wider than r²SCAN's, as it was by 1.5 to 2 eV in our tests of three dioxides.", "With spin–orbit coupling a gap in r²SCAN is usually too narrow, so it needn't be nearer the real one than the gap without.", "r²SCAN can choose the wrong magnetic order, or give one to a crystal that really has none."], "caution": "Some of these results are doubtful; see the notes after them.", "structure": {"cell": {"a": 5.192, "c": 9.214}, "sites": [["Mg", "2b", 0, 0, 0], ["Pt", "2c", "1/3", "2/3", 0.25], ["Np", "2d", "2/3", "1/3", 0.25], ["O", "12i", 0.0093, 0.3424, 0.1296]], "relaxed_in": "r²SCAN", "starting_structure": "a calculated one from the Alexandria database"}, "values": {"electron_mass_mₑ": 5.6, "electron_masses_by_direction_mₑ": {"in the ab plane": 3.9, "along c": 37}, "electron_density_of_states_mass_mₑ": 10, "effective_density_of_conduction_states_at_300_K_per_cm3": 8.2e+20, "conduction_bottom_at": "near k = (0.5, 0.01, 0.29)", "distance_to_the_next_conduction_band_of_its_spin_eV": 0.0, "distance_to_the_conduction_bottom_of_the_other_spin_eV": 0.09, "hole_mass_mₑ": 28, "hole_masses_by_direction_mₑ": {"in the ab plane": 22, "along c": "over 50"}, "hole_density_of_states_mass_mₑ": 22, "effective_density_of_valence_states_at_300_K_per_cm3": 2.6e+21, "valence_top_at": "near k = (0.62, −0.29, 0.4)", "distance_to_the_next_valence_band_of_its_spin_eV": 0.0, "distance_to_the_valence_top_of_the_other_spin_eV": 0.06}, "ground_state": {"method": "r²SCAN", "program": "dft", "energy_above_hull_meV_per_atom": 41, "magnetic_order": "ferromagnetic", "kind_of_order_is_decided_in_this_method": false}, "notes_on_the_results": {"notes": ["Holes, whose edge lies at a point near k = (0.62, −0.29, 0.4): 21.6 mₑ in the ab plane and 77 along c, with a harmonic mean of 28.4. Their density-of-states mass, that of one band with both spins which would hold as many carriers as all their valleys do, is 22.0 mₑ. Two bands of one spin meet at the edge, to within 5 meV. The other spin's edge lies about 0.06 eV lower.", "The remaining notes are on the crystal's structure and ground state.", "The magnetic order is undecided, since the lowest states are too close to rank with confidence."], "on_the_method": {"known_error": "We have no test on magnets or on bands as narrow as its electrons' and holes', whose masses depend strongly on the functional, and whose real carriers often hop as small polarons."}}, "run_times": {"this_property": ["r²SCAN single point with band energies, 6 runs (18 atoms, 196 k-points, spin-polarised): from 20 s (bands at 18 k-points) to 97 s (bands at 320 k-points) on 16 vCPUs, summing to 4.5 min.", "BoltzTraP2, band interpolation and Boltzmann transport (18 atoms, 24 bands, 229 irreducible k-points): 15 s on 4 vCPUs (AMD EPYC).", "Together these used 72 vCPU-minutes."]}}